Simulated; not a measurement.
{"film": "amorphous Ga–Sn oxide (Ga:Sn = 1:1)", "defect": "an oxygen vacancy", "series": "Oxygen vacancies in amorphous Ga–Sn oxide (Ga:Sn = 1:1), from site to site", "method": "Plane-wave PAW DFT in our DFT code, at the one k-point (¼, ¼, ¼) and at the film's own fixed lattice. r²SCAN found the structures, with the middle of a smooth cutoff at 330 eV in the searches and then at 540 eV. HSE06, DD-PBE0 and HISS are single points at those structures, at 510 eV. DD-PBE0 has 1/ε∞ = 0.279 of exact exchange, by the film's calculated ε∞, and HISS is a double range-separated hybrid. An even number of electrons was relaxed without spin, and then tested for a lower magnetic state in r²SCAN, but in the hybrids only at saddles with a narrow gap. \"HSE06, relaxed\" is no single point, but has each structure converged again in HSE06. At each charge DFT relaxed starting structures about the site, and for a full shell that stayed there a learned potential proposed more. The lowest form at the site was taken, which needn't be the lowest in the cell. Where hops were searched, it then settled, step by step, into any lower minimum that it reaches with its electrons kept, either over less than 0.2 eV or, if that minimum is no hop away, by a way no higher than its lowest hop. Values are for the settled form unless they say otherwise. A vacancy lies at that O site of the perfect film which is left over when all O are matched to those by the least movement, so it can move while trapped electrons stay on some of the same metals. An ionised one often settles at another site, and its main level then includes that move. Annealing, which wasn't done, would let an ionised one find lower sites and the glass close up further about it, and so raise its levels. Where no other start held two electrons, some moved metals or an O by 1 to 3 Å to make room for them, and how fast such a form arises is unknown. A formation energy has the Fermi level at the conduction edge, counts O from ½O₂ and H from ½H₂ at rest, and has Kumagai and Oba's correction for a charge's images. A level (q/q′) is the Fermi level at which those charges tie. Levels are counted from the same method's conduction edge in the perfect cell, with its atoms at rest, so a negative one is in the gap and a positive one in the band. That edge is at Γ, from a 2×2×2 mesh. Electrons that spread over more than a quarter of the atoms are the band's, and give no value. Atoms' shares and charges, lengths and harmonic wavenumbers are r²SCAN's. A free energy adds the ideal gas and three modes for each atom that comes or goes, and no other change in the film's vibrations or edges. To see whether the glass itself had relaxed, each full shell's form was undone, with any missing O put back in the best of up to 25 holes. A form one hop away wasn't, and may include such a gain. It's the end of one of the lowest few hops, and others may end lower. A metal counts as bonded to O and to H within 2.35 and 2.2 Å for Ga and 2.6 and 2.35 Å for Sn. A bond to O is broken or made if it passes that by 0.15 Å on both sides. Coordinates are in Å from the O, the vacant site, the H or the middle of two H.", "film's_making": "The film is modelled by 6 cubic and periodic cells of 154 atoms, with no surface and no hydrogen of their own. They're fully oxidised (Ga at +3, Sn at +4), so no cation dopes them, and they have no carriers. A learned potential cooled each from a melt, at 30 K/ps from 1,900 to 700 K, at no pressure. Its cations began mixed at random, and cells so small can't show whether they would separate. r²SCAN relaxed the cells to zero pressure, though a cube keeps a shear stress, mostly of 1 to 2 GPa, and aged them: it put a vacancy (neutral, and +2) or a proton at each O, or a hydride beside each metal atom, relaxed, undid that and relaxed again, and kept forms that were over 0.04 eV lower with no O–O or metal–metal bond. A wider search can still find lower ones. A sputtered or ALD film isn't made so, and its structure may differ.", "known_errors": "A random sample of defects was repeated, across some tens of amorphous oxides of In or Sn with various other cations. At the same structures, 34 r²SCAN levels differed in VASP by 0.03 eV, and 70 formation energies by 0.05 (root mean squares; 2 and 4% of the gap). From each method's conduction edge, 136 levels lay on average 0.53 eV higher in r²SCAN than in the RPA with G₀W₀'s edge, and 0.38 higher in HSE06 (20 and 14% of G₀W₀'s gap). DD-PBE0's and HISS's differed from the RPA's by 2 and 4% of it (root mean squares), though their gaps are 19 and 23% wider. None of those was a one-electron level, or that of a hydroxyl's own search. The following tests are of the same methods in amorphous In–Ga–Zn oxides, and not in this film. At 34 sites r²SCAN's search was repeated with twice the effort and another seed. Of their 60 forms, 49 kept their energy within 0.05 eV. Seven came out lower, by up to 0.4 eV (about 30% of r²SCAN's gap), and four higher, by up to 0.75. Forms in five compositions were relaxed again in cells eight times as large, in r²SCAN at the lower cutoff and with no new search. Some bare vacancies then gave their electrons to the band, and fell by 0.4 to 1.5 eV (30% of r²SCAN's gap or more), so the small cell can hold forms that a film wouldn't. They were all three neutral ones whose filled level lay within 0.3 eV of the conduction edge, three of 13 from there to 0.7, and seven of nine at +1 within 0.6, but none of 13 deeper forms. With electrons kept at the defect, 39 levels moved by 0.05 eV (root mean square; 4% of that gap), and 81 formation energies by 0.06, but 20 others, in which more than five atoms move over 0.5 Å, by 0.18 (15%). Where the ionised vacancy barely stays at its site, how far it settles depends on the search. ", "lab_check": "Nothing that this method gives for defects in this film has been checked against measurements. Against six measured amorphous oxides with Sn or Mg, HSE06's gaps were on average 31% too narrow, and HISS's and DD-PBE0's 12 and 15% off (root mean squares). What follows is of the same method in oxides of In, Ga and Zn alone. We found no measured thermodynamic level or formation energy of this defect in an amorphous film, so those and their trends with composition are unchecked. In crystalline ZnO, each method makes the vacancy deep, with no stable +1 charge, as is observed. Its filled level's depth there was 32% (1.0 eV) less than its absorption peak's energy in HSE06, which misses our bar of 0.8 eV, and 9 to 11% less in DD-PBE0 and HISS. With no bar set, 53 neutral vacancies' filled levels in amorphous InGaZnO₄ were compared with the mean optical depths of states in two sorts of transistor, which were put down to vacancies only by comparison with DFT. On average HSE06's were 17 and 31% too shallow, DD-PBE0's 36 and 13% too deep, and HISS's within 15%. HSE06's gap of amorphous InGaZnO₄ is 21% under measured ones, and DD-PBE0's and HISS's are 8 to 9% over.", "cell": {"atoms": "Ga28 Sn28 O98", "side_Å": 12.33, "film's_density_g/cm³": 5.95}, "site": "cell 4, site 136 (Ga2Sn), an O that was chosen at random, apart from its cell's others", "that_O_in_the_perfect_film": {"its_metals_(and_how_many_O_each_has)": "Ga at 1.87 Å (4 O), Sn at 1.98 Å (5 O), Ga at 2.05 Å (5 O)", "Bader_charge_e": -1.32, "electron's_potential_energy_over_the_mean_at_O_eV": -0.14, "atoms_within_3.5_Å_xyz": "O 0.00 0.00 0.00; Ga -0.78 -0.75 1.52; Sn -0.41 -0.97 -1.68; Ga 0.82 1.88 -0.14; O 1.15 1.50 -1.90; O -2.03 0.55 1.73; O 0.57 2.02 1.76; O 1.54 -1.16 -1.98; O -2.45 -0.79 -1.23; O 2.66 0.99 0.59; O 0.57 -0.62 2.79; O -0.26 -2.91 -1.09; O -1.67 -2.39 1.33; Ga -3.18 0.60 0.13; O 2.47 -2.18 0.27; Sn 3.16 -0.58 -0.82; O -2.47 2.27 -0.25; Sn 2.11 0.78 2.61; Ga -1.23 2.15 2.40"}, "cell's_gap_eV": {"r²SCAN": 1.5, "HSE06": 2.56, "DD-PBE0": 3.56, "HISS": 3.58, "HSE06, relaxed": 2.64}, "calculated_static_permittivity_in_the_correction": 12.2, "charges": [{"charge": "+2", "starting_structures": "27, of which 7 went to another place or bonding", "has_settled_at_another_O_site": {"its_metals_(and_how_many_O_each_has)": "Ga at 1.79 Å (4 O), Ga at 1.81 Å (4 O)", "Bader_charge_e": -1.29, "electron's_potential_energy_over_the_mean_at_O_eV": 1.23}, "from_the_chosen_site_Å": 4.72, "film's_change": {"furthest_move": "O by 2.41 Å", "move_over_0.5_Å": "4 O and 2 Ga", "bonds_broken": "5 Ga–O", "bonds_made": "3 Ga–O and 2 Sn–O"}, "atoms_within_3.5_Å_xyz": "Ga -1.42 -0.88 0.39; O -0.72 -1.06 -1.39; O -0.50 -0.58 1.95; Ga -0.33 0.40 -2.50; O -2.88 0.36 0.33; O 1.57 0.24 -2.47; O 1.82 2.33 0.16; O -1.05 2.03 -2.17; O 3.11 -0.44 0.43; O 1.69 -2.46 -1.33; Sn 2.59 1.18 1.61; O -2.11 -2.53 0.66; Ga 0.18 -2.47 -2.40", "formation_energy_eV": {"r²SCAN": 2.21, "HSE06": 2.28, "DD-PBE0": 3.14, "HISS": 3.19, "HSE06, relaxed": 2.52}, "of_which_the_images'_correction_in_r²SCAN_eV": 0.39, "formation_energy_at_the_chosen_site,_before_it_settles_eV": {"r²SCAN": 3.09, "HSE06": 3.1, "DD-PBE0": 3.94, "HISS": 4.01, "HSE06, relaxed": 3.34}}, {"charge": "+1", "starting_structures": "4, of which 1 gave electrons to the conduction band", "trapped_electrons": {"of_the_highest_filled_level": "Sn with 5 O has 35% (and gains 0.54 e)"}, "film's_change": {"furthest_move": "Ga by 0.79 Å", "move_over_0.5_Å": "1 Ga and 1 O", "bonds_broken": "3 Ga–O", "bonds_made": "1 Ga–O"}, "trapped_electrons'_Kohn–Sham_level_eV": {"r²SCAN": -0.58, "HSE06": -1.12, "DD-PBE0": -2.0, "HISS": -1.72, "HSE06, relaxed": -1.27}, "formation_energy_eV": {"r²SCAN": 3.4, "HSE06": 3.33, "DD-PBE0": 3.78, "HISS": 3.98, "HSE06, relaxed": 3.47}, "of_which_the_images'_correction_in_r²SCAN_eV": 0.1}, {"charge": "0", "starting_structures": "33, of which 6 gave electrons to the conduction band", "trapped_electrons": {"of_the_highest_filled_level": "Sn with 5 O has 19% (and gains 0.73 e), Ga with 3 O has 16% (and gains 0.43 e)", "closest_of_those_metals": "Sn–Ga at 2.71 Å, against 3.23 in the perfect film"}, "film's_change": {"furthest_move": "Ga by 0.44 Å", "bonds_broken": "1 Ga–O"}, "atoms_within_3.5_Å_xyz": "Ga -0.69 -0.86 1.23; Sn -0.32 -0.74 -1.45; O 0.88 1.45 -1.79; O -1.95 0.45 1.50; Ga 1.03 2.28 -0.17; O 0.51 1.97 1.61; O 1.61 -1.07 -1.95; O 0.55 -0.61 2.64; O -2.53 -0.76 -1.29; O 2.70 1.09 0.52; O -0.20 -2.84 -1.22; O 2.43 -2.10 0.31; Ga -3.21 0.55 0.02; O -1.70 -2.49 1.29; Ga -1.31 2.05 2.27; O -2.47 2.25 -0.28; Sn 3.25 -0.59 -0.81; Sn 2.06 0.89 2.57", "trapped_electrons'_Kohn–Sham_level_eV": {"r²SCAN": -1.04, "HSE06": -1.71, "DD-PBE0": -2.61, "HISS": -2.36, "HSE06, relaxed": -1.82}, "formation_energy_eV": {"r²SCAN": 3.11, "HSE06": 2.81, "DD-PBE0": 2.85, "HISS": 3.1, "HSE06, relaxed": 2.87}}], "level_(+2/0)_from_the_conduction_edge_eV": {"r²SCAN": 0.45, "HSE06": 0.26, "DD-PBE0": -0.14, "HISS": -0.05, "HSE06, relaxed": 0.17}, "stable_charge_at_the_conduction_edge,_before_any_hop": {"r²SCAN": "+2", "HSE06": "+2", "DD-PBE0": "0", "HISS": "0", "HSE06, relaxed": "+2"}, "those_methods_agree_on_it": false, "levels_with_every_charge_at_the_chosen_site_eV": {"(+2/0)": {"r²SCAN": 0.01, "HSE06": -0.15, "DD-PBE0": -0.54, "HISS": -0.45, "HSE06, relaxed": -0.24}, "(+2/+1)": {"r²SCAN": 0.3, "HSE06": 0.23, "DD-PBE0": -0.15, "HISS": -0.03, "HSE06, relaxed": 0.13}, "(+1/0)": {"r²SCAN": -0.28, "HSE06": -0.52, "DD-PBE0": -0.93, "HISS": -0.88, "HSE06, relaxed": -0.6}}, "correlation_energy_U_there,_the_second_electron's_level_less_the_first's_eV": {"r²SCAN": -0.59, "HSE06": -0.74, "DD-PBE0": -0.78, "HISS": -0.84, "HSE06, relaxed": -0.73}, "notes": ["At charge +1, in r²SCAN, the highest filled level lies over the conduction edge or within 0.6 eV of it, so in a larger cell the band may take its electrons."], "note_on_the_runs": "A run of rough relaxations has up to four, with the time of all and the steps of the longest.", "run_times": ["rough r²SCAN relaxations of a search, in our DFT code, 37 runs (153 to 154 atoms): 94 to 1,433 s each on 4 vCPUs (AMD EPYC, Intel Xeon).", "relaxations with a learned potential, and not DFT, 2 runs (153 atoms): 7 s each on one shared H100.", "r²SCAN relaxation and single point, in our DFT code, 5 runs (153 to 154 atoms): 167 to 421 s each on 8 vCPUs (AMD EPYC, Intel Xeon).", "single points in HSE06, DD-PBE0, HISS, with the search for lower states, in our DFT code, 5 runs (153 to 154 atoms): 551 to 3,262 s each on 16 vCPUs (AMD EPYC).", "HSE06 relaxation and single point, in our DFT code, 5 runs (153 to 154 atoms): 285 to 4,366 s each on 16 vCPUs (AMD EPYC, Intel Xeon).", "the molecule O₂ in each method, in our DFT code (2 atoms): 69 s on one H200.", "r²SCAN force constants by finite differences, in our DFT code (154 atoms): 531 s on 8 vCPUs (Intel Xeon).", "single points in r²SCAN, HSE06, DD-PBE0, HISS, with the search for lower states, in our DFT code (154 atoms): 2,150 s on 32 vCPUs (AMD EPYC).", "single points in HSE06, with the search for lower states, in our DFT code (154 atoms): 37 s on one H100."]}